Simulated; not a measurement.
{"formula": "La3BiS6", "space_group": "R-3", "property": "surface energy and band edges", "of": {"face": "(2 1 -3 4)", "termination": "S, with La2S at 0.12 Å, S at 0.27 Å and La2Bi2S6 at 0.64 Å beneath it as cut"}, "method": {"name": "r²SCAN+rVV10 on a slab", "program": "dft"}, "notes": ["The cut breaks 7.2 La–S (2.85 to 2.95 Å) and 1.8 Bi–S (2.76 to 2.80 Å) bonds per nm², for the two new faces together.", "The slab is bare and stoichiometric. A learned potential (PET-OMat) chose its cut and starting positions, from which r²SCAN+rVV10 relaxed it, with its middle held.", "The values leave out spin–orbit coupling.", "The remaining notes are on the crystal's structure and ground state.", "Without spin–orbit coupling, the gap in r²SCAN+rVV10 of a compound of Pb, Bi or Po can be far wider than the real one, as it is in PbTe and Bi₂Te₃.", "With spin–orbit coupling a gap in r²SCAN+rVV10 is usually too narrow, so it needn't be nearer the real one than the gap without."], "caution": "Some of these results are doubtful; see the notes after them.", "values": {"surface_energy_J_per_m2": null, "ionisation_energy_eV": null, "electron_affinity_eV": null}, "structure": {"cell": {"a": 11.995, "c": 14.15}, "sites": [["La", "18f", 0.0471, 0.2689, 0.2036], ["Bi", "3a", 0, 0, 0], ["Bi", "3b", 0, 0, 0.5], ["S", "18f", 0.0222, 0.2124, 0.4009], ["S", "18f", 0.031, 0.1912, 0.876]], "relaxed_in": "r²SCAN+rVV10", "starting_structure": "a calculated one from the Alexandria database", "slab": {"atoms": 120, "thickness_A": 15.8, "surface_cell": {"a": 8.38, "b": 26.69, "gamma": 89.1}}}, "ground_state": {"method": "r²SCAN+rVV10", "program": "dft", "energy_above_hull_meV_per_atom": 78, "magnetic_order": "none"}, "notes_on_the_results": {"notes": ["More than 3.5 Å below the face, neighbouring atoms move 0.5 Å against each other as the slab relaxes, so it may no longer be a piece of this crystal. So its figures are unreliable, and none is given as a value."], "on_the_method": {"known_error": "None applies, since it gives no value."}}, "run_times": {"this_property": ["The learned potential PET-OMat, first guess at the structure, which DFT may not use (20 atoms): 7 s on 4 vCPUs (AMD EPYC).", "The learned potential PET-OMat, screening and relaxations of candidate slabs, 4 runs (at most 128 atoms): from 43 s (1 face) to 6.9 min (14 faces) on 16 vCPUs (Intel Xeon), summing to 9.6 min.", "r²SCAN+rVV10 relaxation in a fixed cell, 4 runs (2 k-points, cell with vacuum): from 62 s (80 atoms, 7 steps) to 5.1 min (100 atoms, 16 steps) on 16 vCPUs (Intel Xeon), summing to 10 min.", "r²SCAN+rVV10 single point, 11 runs: from 9 s (20 atoms, 44 k-points) to 7.0 min (60 atoms, 49 k-points, cell with vacuum) on 16 vCPUs, summing to 22 min.", "r²SCAN+rVV10 single point, 2 runs (20 atoms): 15 s (3×3×3 k-mesh) and 29 s (30 k-points) on 4 vCPUs (Intel Xeon).", "r²SCAN+rVV10 single point with band energies (120 atoms, 3 k-points, bands at 11 k-points, cell with vacuum): 4.5 min on 16 vCPUs (Intel Xeon).", "r²SCAN+rVV10 single point with band energies (20 atoms, 3×3×3 k-mesh, bands at 1 k-point): 16 s on 4 vCPUs (Intel Xeon).", "HSE06 single point with band energies (20 atoms, 3×3×3 k-mesh, bands at 1 k-point): 51 s on 16 vCPUs (Intel Xeon).", "Together these used 13 vCPU-hours.", "These runs were for 5 cuts of its faces together."]}}